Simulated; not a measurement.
{"formula": "Mg5NiO6", "space_group": "C2/m", "property": "Raman spectrum", "method": {"name": "harmonic modes at Γ, from force constants by displacements in r²SCAN+U, and Raman tensors by perturbation theory in PBEsol, with Placzek's formula for a powder's areas at 532 nm and 300 K, off resonance", "program": "The DFT code, with our own scripts for the modes, their symmetries and their areas", "known_error": "In our tests on 11 magnets with a gap, ten of them with a U, half of 62 measured Raman lines were met within 1.2%, and nine in ten within 3.8%."}, "notes": ["Strongest means of largest area. Widths aren't calculated, and a narrow line may stand taller.", "At third order the DFT code takes a magnet only in a GGA without a U, whose gap is usually far too narrow, and the response may then be several times too large. So the lines' areas, the permittivity and any longitudinal frequency are unsettled, and nothing that rests on them counts as a value.", "Only a few kinds of bond are examined in naming a mode's motion, so it may also stretch others.", "Scattering by magnons is left out.", "The remaining notes are on the crystal's structure and ground state.", "In our tests on oxides of divalent Mn or Ni, the gap in r²SCAN with a U was mostly too narrow, by up to 1.8 eV.", "r²SCAN+U can choose the wrong magnetic order, or give one to a crystal that really has none."], "caution": "Some of these results are doubtful; see the notes after them.", "values": {"lines_allowed_by_symmetry": 15, "strongest_line_cm-1": null, "strongest_line_percent_of_area": null, "strongest_line_efficiency_1e-9_per_cm_per_sr": null, "total_efficiency_1e-9_per_cm_per_sr": null, "lines": [{"frequency_cm-1": 293, "symmetry": "Bg", "area_percent_of_strongest": null, "kinetic_energy_and_motion": "Mg 96%"}, {"frequency_cm-1": 310, "symmetry": "Bg", "area_percent_of_strongest": null, "kinetic_energy_and_motion": "Mg 98%"}, {"frequency_cm-1": 353, "symmetry": "Ag", "area_percent_of_strongest": null, "kinetic_energy_and_motion": "Mg 93%"}, {"frequency_cm-1": 367, "symmetry": "Bg", "area_percent_of_strongest": null, "kinetic_energy_and_motion": "O 96%"}, {"frequency_cm-1": 367, "symmetry": "Ag", "area_percent_of_strongest": null, "kinetic_energy_and_motion": "O 97%"}, {"frequency_cm-1": 380, "symmetry": "Bg", "area_percent_of_strongest": null, "kinetic_energy_and_motion": "Mg 94%"}, {"frequency_cm-1": 406, "symmetry": "Bg", "area_percent_of_strongest": null, "kinetic_energy_and_motion": "O 95%; stretches Mg–O"}, {"frequency_cm-1": 421, "symmetry": "Ag", "area_percent_of_strongest": null, "kinetic_energy_and_motion": "Mg 55%, O 45%"}, {"frequency_cm-1": 427, "symmetry": "Ag", "area_percent_of_strongest": null, "kinetic_energy_and_motion": "O 53%, Mg 47%"}, {"frequency_cm-1": 438, "symmetry": "Bg", "area_percent_of_strongest": null, "kinetic_energy_and_motion": "Mg 97%"}, {"frequency_cm-1": 482, "symmetry": "Bg", "area_percent_of_strongest": null, "kinetic_energy_and_motion": "O 98%; stretches Mg–O"}, {"frequency_cm-1": 504, "symmetry": "Bg", "area_percent_of_strongest": null, "kinetic_energy_and_motion": "O 98%; stretches Mg–O"}, {"frequency_cm-1": 520, "symmetry": "Ag", "area_percent_of_strongest": null, "kinetic_energy_and_motion": "O 99%"}, {"frequency_cm-1": 535, "symmetry": "Ag", "area_percent_of_strongest": null, "kinetic_energy_and_motion": "O 99%; stretches Mg–O"}, {"frequency_cm-1": 579, "symmetry": "Ag", "area_percent_of_strongest": null, "kinetic_energy_and_motion": "O 100%"}], "optical_modes_by_where_symmetry_allows_them": {"Raman": "7Ag + 8Bg", "infrared": "7Au + 11Bu"}, "mean_electronic_permittivity_in_PBEsol": null}, "structure": {"cell": {"a": 5.143, "b": 8.908, "c": 5.142, "beta": 109.47}, "sites": [["Mg", "2a", 0, 0, 0], ["Mg", "4g", 0, 0.3349, 0], ["Mg", "4h", 0, 0.1669, 0.5], ["Ni", "2d", 0, 0.5, 0.5], ["O", "4i", 0.2484, 0, 0.7515], ["O", "8j", 0.2485, 0.1676, 0.2486]], "relaxed_in": "r²SCAN+U (U = 2.4 eV on Ni)", "starting_structure": "a calculated one from the Alexandria database"}, "ground_state": {"method": "r²SCAN+U", "program": "dft", "energy_above_hull_meV_per_atom": 4, "magnetic_order": "antiferromagnetic"}, "notes_on_the_results": {"notes": ["By the unsettled areas, the line of largest area, at 579 cm⁻¹ and of symmetry Ag, has an efficiency of 39.6 × 10⁻⁹ per cm and steradian, and 20% of the area of all the lines. Together, they have 194 × 10⁻⁹ per cm and steradian.", "The line at 427 cm⁻¹ is 72% as strong as the strongest, so the calculation's error could make them change places.", "In the vibration at 579 cm⁻¹, with the largest move of an atom taken as 0.1 Å, the first-order changes of length include −0.05 to +0.07 Å for Mg–O (2.09 to 2.10 Å long) and −0.07 Å for Ni–O (2.11 Å long).", "For the three strongest lines by the unsettled areas, the sites with at least 15% of the kinetic energy are: O2 (69%) and O1 (31%) in the Ag line at 579 cm⁻¹; O1 (35%), Mg3 (31%), O2 (18%) and Mg2 (16%) in the Ag line at 427 cm⁻¹; O1 (68%) and O2 (31%) in the Ag line at 535 cm⁻¹. An element's sites are numbered in the structure's order.", "With a least direct gap of only 1.73 eV in PBEsol, the Raman strengths are rough, and in our test a gap of 1.2 eV gave ZnO the wrong strongest line. They grow fast as a gap narrows, so any error in the gap shows in them, and a laser of 2.33 eV that is near the real gap, or above it, gives other strengths, by resonance.", "A separate calculation of its harmonic spectrum, by frozen waves, found no imaginary mode at its own wavevectors."]}, "run_times": {"this_property": ["r²SCAN+U finite-difference Γ-point phonons with their ground state (24 atoms, 45 k-points, spin-polarised): 21 min on 16 vCPUs (AMD EPYC).", "PBEsol single point, 2 runs (24 atoms, 45 k-points, spin-polarised): 12 to 14 s each on 4 vCPUs (AMD EPYC).", "PBEsol single point (24 atoms, 245 k-points, spin-polarised): 14 s on 16 vCPUs (AMD EPYC).", "PBEsol DFPT Raman tensors and χ⁽²⁾ with their ground state (24 atoms, 75 k-points, 144-point k-mesh for the field's response in a reduced basis, spin-polarised): 99 min on 16 vCPUs (AMD EPYC).", "PBEsol single point with band energies, 3 runs (24 atoms, 245 k-points, spin-polarised): from 12 s (bands at 34 k-points) to 18 s (bands at 59 k-points) on 16 vCPUs (AMD EPYC), summing to 47 s.", "Together these used 32 vCPU-hours."]}}